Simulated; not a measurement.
{"formula": "BaAu2SnS4", "space_group": "C222_1", "property": "point defect", "of": {"defect": "Sn on Ba's site"}, "method": {"name": "r²SCAN+rVV10 supercell at one k-point, searched from several starting structures in PBEsol, corrected for its size, and set against HSE06's band edges", "program": "VASP 6.6.1, with our DFT code for the band edges and the permittivity, and pydefect 0.10.1 for the correction", "known_error": "This sort of defect wasn't checked systematically, but donors' levels deeper than 0.1 eV were 0.4 eV from measured ones on average, and anion vacancies' 0.6 eV; formation energies were 0.5 eV off for Schottky and Frenkel pairs, nearly all in halides, and a like calculation of neutral oxygen vacancies was 0.8 eV off."}, "notes": ["Charges from +2 to 0 were calculated, in a supercell of 48 atoms whose images lie 11.0 Å apart. There, at one mean-value k-point, away from Γ, VASP relaxed ten defect structures with PBEsol, and then, with r²SCAN+rVV10, the best at each charge that the defect held. A relaxation stops, often at its first step in the second functional, once it is predicted to gain under 4 meV more in the first or 8 meV in the second, and that gain is counted. One that runs out of steps may have up to 50 meV left. The size correction (after Kumagai and Oba) uses a static permittivity of 9.9 to 13.0 by axis.", "Only the nearest neighbours are listed, so longer bonds may be left out."], "caution": "Some of these results are doubtful; see the notes after them.", "structure": {"cell": {"a": 6.709, "b": 10.991, "c": 10.955}, "sites": [["Ba", "4b", 0, 0.2201, 0.25], ["Au", "8c", 0.003, 0.0932, 0.5971], ["Sn", "4a", 0.499, 0, 0], ["S", "8c", 0.2152, 0.3222, 0.0055], ["S", "8c", 0.2137, 0.4885, 0.3202]], "relaxed_in": "r²SCAN+rVV10", "starting_structure": "a calculated one from the Open Quantum Materials Database"}, "values": {"host_band_gap_eV": 1.48, "stable_charges": [0], "further_charges_may_be_stable": true, "transition_levels": [], "formation_energy_with_fermi_level_at_valence_band_top_eV": {"0": 1.0}, "formation_energy_with_fermi_level_in_mid_gap_eV": 1.0, "growth_for_these_energies": {"favours_the_defect": "most", "chemical_potentials_from_elements_at_0_K_eV": {"Sn": -1.04, "Ba": -5.04}, "in_equilibrium_with": ["elemental Au", "solid SnS₂ from the Materials Project"]}, "opposite_growth": {"chemical_potentials_from_elements_at_0_K_eV": {"Sn": -1.55, "Ba": -4.97}, "in_equilibrium_with": ["solid AuS from our own calculations", "solid BaAu₂S₂", "solid Ba₂SnS₅ (structure by analogy)"], "adds_to_formation_energy_eV": 0.57}}, "ground_state": {"method": "r²SCAN+rVV10", "program": "our DFT code", "energy_above_hull_meV_per_atom": 0, "magnetic_order": "none"}, "notes_on_the_results": {"notes": ["Aligned by the mean electrostatic potential, HSE06's valence-band top lies 0.28 eV below r²SCAN+rVV10's, and its conduction-band bottom 0.22 eV above r²SCAN+rVV10's, whose gap is 0.98 eV with the supercell's settings. These values leave out spin–orbit coupling, which narrows the ground state's gap by 0.08 eV. Unless it is said below, a deep level stays put while those edges move, so its depth changes by that edge's shift.", "The defect is neutral at every Fermi level, with no level in the gap.", "At a charge of 0, it has 6 S at 2.82 to 3.60 Å, where Ba had 8 S at 3.24 to 3.42 Å and 2 Au at 3.83 Å (of which 2 Au are now 4.25 Å away and 2 S are now 3.58 to 3.61 Å away), and lies 0.5 Å off the site.", "No run was made at a negative charge, since the search stops where PBEsol shows no level of the defect's own for more electrons, so such a state isn't ruled out.", "The remaining notes are on the crystal's structure and ground state.", "At its size, the gap in r²SCAN+rVV10 is typically 20 to 40% too narrow, by our tests, and can be under half the real one."]}, "run_times": {"this_property": ["Our DFT code, r²SCAN single point, 2 runs (16 atoms): 16 s (32 k-points) and 35 s (108 k-points) on 4 vCPUs (AMD EPYC).", "Our DFT code, r²SCAN single point with band energies (16 atoms, 32 k-points, bands at 54 k-points): 18 s on 16 vCPUs (AMD EPYC).", "Our DFT code, r²SCAN single point with band energies, 2 runs (16 atoms): 30 s (63 k-points, bands at 4 k-points) and 47 s (32 k-points, bands at 8 k-points) on 4 vCPUs.", "Our DFT code, HSE06 single point with band energies (16 atoms, 63 k-points, bands at 1 k-point): 1.9 min on 32 vCPUs (AMD EPYC).", "Our DFT code, r²SCAN DFPT Γ-point phonons, permittivity and Born charges with their ground state (16 atoms, 75 k-points, further k-points of its own for the field's response): 2.8 min on 16 vCPUs (AMD EPYC).", "pydefect, finite-size charge corrections, 5 runs: 2 to 4 s each on 4 vCPUs (Intel Xeon), summing to 14 s.", "Its runs, timed or not, include those on the perfect crystal, and any on an element, but not those behind its hull of competing phases."]}}